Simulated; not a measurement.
{"film": "Ir", "face": "Ir(111)", "precursor": "Ir(C2H4)2(acac)", "co_reactants": ["H2"], "abbreviations": {"Hacac": "acetylacetone (enol), C5H8O2", "acac": "acetylacetonate, C5H7O2"}, "about": "A calculated cycle of thermal atomic layer deposition (ALD), in growth on one face of the film itself, so it says nothing of nucleation on another material. Its values are calculated, and use a measurement only where they say so. The precursor and the process may never have been tried, and volatility wasn't calculated. * marks an adsorbed species, (g) a gas and (s) a solid. Formulas show which atoms are joined, and no multiple bonds.", "caveat": "In rev-vdW-DF2's tests of this slab with Cl, CO and an adatom, a finer k-mesh than the energies' moved an energy of adsorption by up to 0.02 eV (1.0%), a wider cell (where the site was the same) by 0.05 eV (2.3%), and more held layers by 0.06 eV (2.9%), where the percentages are of those energies' mean size.", "series": ["Thermal ALD on Ir(111) with H2, in which the metal's precursor changes", "Thermal ALD on Ir(111) from Ir(C2H4)2(acac), in which the co-reactant changes", "Thermal ALD from Ir(C2H4)2(acac) and H2, in which the film or its face changes"], "conditions": "Ir(C2H4)2(acac) at 10 Pa for 2 s, then H2 at 100 Pa for 10 s, each followed by 5 s in vacuum.", "method": {"slab": "The slab was cut from the crystal at rev-vdW-DF2's lattice (a = 3.859 Å), and is 11.1 Å thick, with its lowest 67% of atoms held.", "dft": "Plane-wave PAW DFT in our DFT code. Each adsorbed fragment and each step was calculated alone on a slab about 11 to 14 Å wide. Learned potentials proposed poses and paths, and rev-vdW-DF2 gave the structures and the adsorbates' harmonic vibrations. r²SCAN+rVV10, optB88-vdW and RPBE are single points on those. optB88-vdW is close kin to rev-vdW-DF2, so their agreement shows little. RPBE has no dispersion, and can leave a molecule unbound on those structures, which acts as a false barrier to its landing, so its kinetics means little for bulky precursors.", "network": "The steps were listed by rule: the loss of each ligand, the scissions of small fragments, chosen transfers of H and of ligands, and the ways to volatile products. A step outside that list may be faster. A metal complex or silane that any of our cycles doses is taken only in the pose in which it lands, even where a step makes it on the face. Some have a form that is lower by 0.2 to about 2 eV, so such a step can be far too slow. A larger ligand breaks down only by the one or two routes that a rough search with the learned potential PET-MAD found easiest, and takes H in one order. That choice matters: for one Ru precursor, adding other cycles' carbon fragments cut the growth 7 to 600 times, and the precursor's own deposition thousands of times.", "rates": "Harmonic transition-state theory, on the adsorbates' own modes less a saddle's lowest, with those under 50 cm⁻¹ raised to that, and ideal gases with their full entropy. There's no tunnelling, and equivalent paths count once. Diffusion and a molecule's landing in its adsorbed state are assumed to have no barrier. An atom joins or leaves a solid, with no barrier, as a bare adatom. On a flat face a lone one usually lies well above the solid, so the last ligand may leave more easily at a real step or island. A metal atom can also do so with one of the face's O, as at a kink, and in a further run with one halogen. Either can give etching, which may or may not be real. Where DFT's layers of a compound film's own elements, or of Al or Zn, gather into islands, atoms also pass straight between those and the solids, which can speed etching as well as growth, though a step's values are a lone adatom's. Other atoms first have to leave theirs.", "simulation": "Our own mean-field rate equations, with 15 sites a nm² and nothing fitted to measurements, ran from the clean face for up to 100 cycles. Residues can go on building up for thousands, so even a growth that isn't marked as still changing may later fall, or stop. By-products never return, one with a metal, Si or B but no C or H leaves no faster than its vapour pressure in that functional allows (where it isn't also a reactant, and the calculated solids and 100 Pa of O2 can make it up; RPBE's is often many powers of ten above the others', and can give false etching), and the face keeps its structure. In a cycle, residues stay on top and block the face, and a solid that their chemical potentials favour is only noted. The precursor was also run by itself, on the steps that all its cycles on this face share, and once more with its metal's carbides, nitrides, oxides and phosphides free to grow and one atomic layer of the film within reach. Any carbon of its own can also become graphite, with no barrier, in a third such run, and in no other. In those three its own O, and its N except on a nitride, are crowded as its other fragments are. No other solid has a surface of its own, so the model can miss the growth of an oxide that ends a real window. The cycles ended sooner only where they repeated exactly, or were very slow to integrate. Any others are marked as still changing if their deposit varied by over 5% plus 0.005 atoms a nm² in the last 30, unless they swing. A swing's mean can depend on the time steps. Bare foreign adatoms that are under 1e-20 a site name no solid, unless the face also holds islands of them, or bare carbon chains.", "crowding": "A fragment's binding weakens as in DFT's layers of it, or of one with the same two or more atoms other than H, and steeply beyond the densest, which a small cell can make too sharp for a large ligand. Any other, and NH3, is raised by the layer's spreading pressure times its van der Waals footprint, and if it's volatile by at most its binding. Any attraction in DFT's layers is left out, unless single atoms gather into islands. A gas with a calculated vapour pressure counts as volatile above 1e-4 Pa, a sharp switch that can itself start or stop the growth. Only this cycle's own layers lend their curves, so another cycle on this face may crowd the same fragment differently. A molecule that may lie on top of the layer takes almost no room, so one that evaporates slowly can pile up past a layer. A metal complex's saddle is raised as its reactants are, and any other by the mean of its two sides. There are no hydrogen bonds between unlike species, so NH3 and H2O are hindered too much. In 5678 of our rev-vdW-DF2 calculations of a fragment or a saddle in a layer of another, made after this rule was chosen, the mean rise was 0.52 eV, and 0.80 eV by this rule, whose mean error was 0.50 eV (77% of the rises' mean size). 40% of those layers were of O, CO, Cl or F, and 75% on pure metals. A full layer can jam, since a step's products need their whole size in it, which can give a false lack of growth. Growth can be very sensitive to those sizes: making one residue 7% smaller cut one cycle's a hundredfold, and giving fragments that differ only in H their own sizes, in place of one, moved some onsets by over 200 K, in several functionals alike. The model also assumes that H crowds only H, that bare metal atoms crowd only each other, that a co-reactant's own O, N, halogen, Si, B, Al or Zn species crowd only each other (but for O beside a halide or oxide precursor), and that all the rest crowd each other. In DFT's layers those groups do crowd each other. The assumption stands in for a real layer's defects and for reactions on top of it, so the groups' amounts can add up to more than a real face holds. One further run has a single group. Where a layer was calculated in two cells, and its lone fragment binds more strongly in the wider one than in the narrower, that gain is left out, as is any smaller repulsion."}, "checks_against_measurements": ["This model missed our pass mark against published processes (70% of each outcome right, and temperatures within 50 K, better than guessing their median and 75% in order). So did an earlier version, whose cases guided its changes. It ran at its own doses, on flat faces, and is fitted to no case, but wasn't built blind to any. Growth counted, self-limited or not, at any temperature that the paper tried, unless one foreign solid stayed favoured. The figures are rev-vdW-DF2's. Its new cases are too few for a pass. Of 6 processes that grew the metal, it grew it in 3, but all of those are just old cases with one more dose. In 6 that grew an oxide or a nitride, it grew no metal, but nothing else either. For 7 precursors, its temperatures of decomposition were a mean 219 K from the published ones (42% of the absolute temperature; +162 K with its sign), or 120 K (23%; +40 K) if their carbon can become graphite, against 85 K for guessing their median. Many of the published ones are only upper bounds, and one is disputed. On the old cases, which are no test of the changes, it grew the metal in 19 of the 24 that did (RPBE in 4, and rev-vdW-DF2 in 2 if every adsorbate crowds every other), and wrongly in 3 of the 11 that didn't. It was off by 78 K (16%; +58 K) in 18 lowest reported temperatures of growth, against 47 K for guessing, and by 267 K (50%; +255 K) in 8 of decomposition, or 126 K (24%; +37 K) with graphite, against 86 K. Temperatures outside 50 to 650 °C count as those ends, and without graphite 9 of the 15 precursors didn't decompose below 650 °C. Most of the processes that grew the metal burn the ligands of Ru, Rh or Ir, and none confirms the model's growth from a chloride, or of a silicide or an aluminide.", "Against the tabulated enthalpies of 26 whole reactions of 12 precursors (halides, carbonyls and RuO₄), for each molecule of precursor, the mean absolute error was 1.57 eV (47% of the mean size) in rev-vdW-DF2, 1.59 (47%) in r²SCAN+rVV10, 1.94 (57%) in optB88-vdW and 1.76 (52%) in RPBE. Every one was too far uphill in every method, so the methods' spread doesn't show this error. VASP repeated three of them in all but RPBE, and was a further 0.05 to 0.36 eV uphill (2% to 13% of the error). In rev-vdW-DF2, 93 differences between them of over 0.3 eV (5.1 on average) were 15% off, and 95% had the right sign. So rev-vdW-DF2 missed our pass mark (0.5 eV and 15%). For 3 that burn two precursors' ligands, the mean absolute error was 5.53 eV (8.9% of the mean size) in rev-vdW-DF2, 4.46 (7.1%) in r²SCAN+rVV10, 5.67 (9.1%) in optB88-vdW and 4.88 (7.8%) in RPBE. So rev-vdW-DF2 missed our pass mark (the same).", "Against 15 barriers of small molecules on Ru, Rh, Ir and NiAl, derived from measurements (three are those of functionals that match molecular beams, one of them RPBE), the mean absolute error was 0.41 eV (46% of the mean size) in rev-vdW-DF2, 0.50 (55%) in r²SCAN+rVV10, 0.35 (39%) in optB88-vdW and 0.16 (18%) in RPBE. On average rev-vdW-DF2 put the 7 from the gas 0.56 eV (77%) too low, the 5 splittings on the surface 0.29 eV (31%) too low and the 3 recombinations 0.28 eV (22%) too high. In rev-vdW-DF2, 29 differences between them of over 0.2 eV (0.87 on average) were 58% off, and 86% had the right sign. So rev-vdW-DF2 missed our pass mark (0.2 eV and 25%, with differences under 50% off and 85% right in sign). RPBE met it. Trends between faces are barely tested. No measured case had a halogen, a precursor or a large ligand, or was on Mo or a silicide.", "Against 9 binding energies of H, O and small molecules on Ru, Rh and Ir, derived from measurements, the mean absolute error was 0.33 eV (29% of the mean size) in rev-vdW-DF2, 0.49 (43%) in r²SCAN+rVV10, 0.33 (29%) in optB88-vdW and 0.29 (25%) in RPBE. In rev-vdW-DF2, all of them were too strong. RPBE's error is mostly that of NH₃ and two alkanes, which it binds too weakly or not at all. In rev-vdW-DF2, 7 differences between them of over 0.2 eV (0.61 on average) were 25% off, and 100% had the right sign. So rev-vdW-DF2 missed our pass mark (0.2 eV and 25%, with differences under 50% off and 85% right in sign). Trends between faces are barely tested. No measured case had a halogen, a precursor or a large ligand, or was on Mo or a compound."], "this_network": {"fragments": 51, "steps": {"with a saddle": 74, "with no saddle on their lowest proposed path": 2, "with an estimated top": 3}, "layers": 12}, "how_steps_are_given": "Each functional's list is the reaction energy and the barrier (electronic, in eV), and log10 of the rate constant per second at 200, 300 and 400 °C. All are for the bare face, and count from reactants that lie apart, so crowding changes them. A rate is the constant times each reactant's coverage, and a landing's is for one site at its dose's pressure. The bonds and the prefactor are rev-vdW-DF2's, and the prefactor goes with the electronic barrier at 300 °C. The lists of fastest steps rank only scissions, chosen transfers and desorption, and not additions or most other reverse steps, which may be faster.", "cycle": {"simulation": "rev-vdW-DF2's at 275 °C", "outcome": "self-limited growth, with solid C favoured", "its last cycle's balance for each Ir atom, to two figures, without traces but with side reactions, which an endless supply of gas can make huge": "Ir(C2H4)2(acac)(g) + 2.6 H2(g) → Ir(s) + 0.092 Hacac(g) + 1.9 C2H4(g) + 1.8 CO(g) + 3 CH4(g)", "route": "One closed route along that cycle's net flows, for one unit of Ir. Others run beside it, so its net reaction needn't be the balance.", "net": {"reaction": "Ir(C2H4)2(acac)(g) + 5/2 H2(g) → Ir(s) + 2 C2H4(g) + 2 CO(g) + 3 CH4(g)", "electronic energy, and free energy at 200, 300 and 400 °C with each gas at 1 bar, in eV": {"rev-vdW-DF2": [-0.3, -3.07, -3.65, -4.22], "r²SCAN+rVV10": [-0.25, -3.02, -3.6, -4.17], "optB88-vdW": [-0.35, -3.12, -3.7, -4.26], "RPBE": [-1.39, -4.16, -4.74, -5.3]}, "agreement": "The functionals agree on the sign at 300 °C, where they differ by up to 1.14 eV, or 29% of its mean size.", "by_other_methods": {"about": "Enthalpy at 298 K, partly from measurement. The gases and the solid's free atoms are in each method, in Gaussians, with rev-vdW-DF2's vibrations. The atoms condense by their elements' measured enthalpies of sublimation (CRC Handbook, 2000), and a compound forms from its elements in rev-vdW-DF2. It has no spin–orbit coupling, whose lowering of a heavy atom would put deposition further downhill. No rate or simulation uses it. Against the tabulated enthalpies of 12 reductions of gaseous halides and oxides by H₂, the mean absolute error was 0.46 eV (20% of the mean size) in ωB97M-V, 0.55 (23%) in ωB97M(2) and 0.35 (15%) in CCSD(T). So ωB97M-V missed our pass mark (0.5 eV and 15%). On the 26 reactions by which the slabs' methods were checked, the mean absolute error was 0.72 eV (21% of the mean size) in ωB97M-V, 0.85 (25%) in ωB97M(2) and 0.32 (9.4%) in CCSD(T). On the 3 that burn ligands, the mean absolute error was 1.68 eV (2.7% of the mean size) in ωB97M-V, 1.68 (2.7%) in ωB97M(2) and 0.32 (2.1%) in CCSD(T) (on the 1 that gave a value). No scored case had Rh or Ir.", "enthalpy_at_25_°C_eV": {"CCSD(T)": -0.99, "ωB97M-V": -1.12, "ωB97M(2)": -0.49}}}, "doses": [{"dose": "Ir(C2H4)2(acac)", "sum": "Ir(C2H4)2(acac)(g) → Ir(s) + 2 C2H4(g) + 2 CO(g) + 2 H2(g) + 3 CH*", "steps": [{"step": "Ir(C2H4)2(acac)(g) → Ir(C2H4)2(acac)*", "rev-vdW-DF2": [-2.49, 0.0, 3.6, 3.6, 3.6], "r²SCAN+rVV10": [-3.06, 0.0, 3.6, 3.6, 3.6], "optB88-vdW": [-2.48, 0.0, 3.6, 3.6, 3.6], "RPBE": [0.33, 0.33, -7.3, -6.5, -6.0]}, {"step": "Ir(C2H4)2(acac)* → Ir(C2H4)2* + acac*", "note": "Its top is the highest of several saddles.", "rev-vdW-DF2": [-0.51, 0.44, 8.9, 9.6, 10.2], "r²SCAN+rVV10": [-0.61, 0.47, 8.6, 9.4, 10.0], "optB88-vdW": [-0.42, 0.46, 8.7, 9.5, 10.1], "RPBE": [-0.75, 0.32, 10.2, 10.7, 11.1], "bonds_at_the_saddle": "Ir–O 2.61 Å", "log10_prefactor": 13.5}, {"step": "acac* → CH3C(CH)O* + CH3CO*", "rev-vdW-DF2": [-0.71, 0.39, 9.1, 9.8, 10.3], "r²SCAN+rVV10": [-0.8, 0.41, 9.0, 9.7, 10.2], "optB88-vdW": [-0.7, 0.37, 9.3, 10.0, 10.4], "RPBE": [-0.94, 0.36, 9.5, 10.1, 10.6], "bonds_at_the_saddle": "C–C 2.10 Å", "log10_prefactor": 13.2}, {"step": "Ir(C2H4)2* → Ir(C2H4)* + C2H4*", "rev-vdW-DF2": [-0.24, 0.26, 10.0, 10.4, 10.7], "r²SCAN+rVV10": [-0.21, 0.28, 9.7, 10.2, 10.5], "optB88-vdW": [-0.24, 0.27, 9.8, 10.3, 10.6], "RPBE": [-0.31, 0.32, 9.4, 9.9, 10.2], "bonds_at_the_saddle": "Ir–C 2.86 Å", "log10_prefactor": 12.7}, {"step": "CH3C(CH)O* → CH3CO* + CH*", "rev-vdW-DF2": [-0.5, 0.61, 6.7, 7.7, 8.4], "r²SCAN+rVV10": [-0.59, 0.6, 6.7, 7.8, 8.5], "optB88-vdW": [-0.45, 0.69, 5.8, 7.0, 7.8], "RPBE": [-0.42, 0.76, 5.1, 6.4, 7.3], "bonds_at_the_saddle": "C–C 1.77 Å", "log10_prefactor": 13.1}, {"step": "Ir(C2H4)* → Ir* + C2H4*", "rev-vdW-DF2": [0.68, 1.09, 0.6, 2.5, 3.9], "r²SCAN+rVV10": [0.74, 1.11, 0.4, 2.4, 3.8], "optB88-vdW": [0.67, 1.12, 0.3, 2.3, 3.7], "RPBE": [1.04, 1.48, -3.6, -0.9, 1.0], "bonds_at_the_saddle": "Ir–C 2.36 Å", "log10_prefactor": 12.1}, {"step": "CH3CO* → CH2CO* + H*", "times": "2", "rev-vdW-DF2": [0.23, 0.95, 3.2, 4.7, 5.8], "r²SCAN+rVV10": [0.11, 0.88, 3.9, 5.4, 6.4], "optB88-vdW": [0.33, 1.08, 1.8, 3.5, 4.8], "RPBE": [0.49, 1.19, 0.6, 2.6, 4.0], "bonds_at_the_saddle": "C–H 1.48 Å", "log10_prefactor": 13.1}, {"step": "CH2CO* → CHCO* + H*", "times": "2", "rev-vdW-DF2": [-0.23, 0.38, 10.8, 11.3, 11.7], "r²SCAN+rVV10": [-0.17, 0.45, 10.1, 10.7, 11.2], "optB88-vdW": [-0.22, 0.42, 10.3, 10.9, 11.4], "RPBE": [-0.35, 0.26, 12.1, 12.4, 12.6], "bonds_at_the_saddle": "C–H 1.43 Å", "log10_prefactor": 14.7}, {"step": "CHCO* → CO* + CH*", "times": "2", "rev-vdW-DF2": [-1.31, 0.41, 9.4, 10.1, 10.6], "r²SCAN+rVV10": [-1.49, 0.37, 9.9, 10.5, 10.9], "optB88-vdW": [-1.3, 0.44, 9.2, 9.9, 10.4], "RPBE": [-1.37, 0.39, 9.6, 10.3, 10.8], "bonds_at_the_saddle": "C–C 1.66 Å", "log10_prefactor": 13.7}, {"step": "C2H4* → C2H4(g)", "times": "2", "rev-vdW-DF2": [1.39, 1.39, 2.7, 5.1, 6.8], "r²SCAN+rVV10": [1.6, 1.6, 0.4, 3.2, 5.2], "optB88-vdW": [1.35, 1.35, 3.1, 5.5, 7.1], "RPBE": [0.61, 0.61, 11.0, 12.0, 12.7], "log10_prefactor": 17.3}, {"step": "CO* → CO(g)", "times": "2", "rev-vdW-DF2": [2.18, 2.18, -6.5, -2.7, 0.0], "r²SCAN+rVV10": [2.43, 2.43, -9.2, -4.8, -1.8], "optB88-vdW": [2.13, 2.13, -6.0, -2.3, 0.4], "RPBE": [1.8, 1.8, -2.5, 0.7, 2.9], "log10_prefactor": 16.5}, {"step": "2 H* → H2*", "times": "2", "rev-vdW-DF2": [0.96, 1.01, 4.0, 6.0, 7.3], "r²SCAN+rVV10": [1.18, 1.19, 2.2, 4.4, 6.0], "optB88-vdW": [0.88, 0.95, 4.7, 6.5, 7.8], "RPBE": [0.77, 0.93, 4.9, 6.7, 7.9], "bonds_at_the_saddle": "H–H 0.76 Å", "log10_prefactor": 14.9}, {"step": "H2* → H2(g)", "times": "2", "rev-vdW-DF2": [0.05, 0.05, 11.1, 11.0, 11.0], "r²SCAN+rVV10": [0.06, 0.06, 11.0, 10.9, 10.9], "optB88-vdW": [0.06, 0.06, 11.0, 10.9, 10.9], "RPBE": [-0.02, 0.0, 11.8, 11.6, 11.5], "log10_prefactor": 11.4}, {"step": "Ir* → Ir(s)", "reaction_energy_eV": {"rev-vdW-DF2": -1.83, "r²SCAN+rVV10": -1.93, "optB88-vdW": -1.73, "RPBE": -1.72}}]}, {"dose": "H2", "sum": "9/2 H2(g) + 3 CH* → 3 CH4(g)", "steps": [{"step": "H2(g) → H2*", "times": "9/2", "rev-vdW-DF2": [-0.05, 0.0, 5.8, 5.7, 5.7], "r²SCAN+rVV10": [-0.06, 0.0, 5.8, 5.7, 5.7], "optB88-vdW": [-0.06, 0.0, 5.8, 5.7, 5.7], "RPBE": [0.02, 0.02, 5.8, 5.7, 5.7]}, {"step": "H2* → 2 H*", "times": "9/2", "rev-vdW-DF2": [-0.96, 0.06, 10.7, 10.8, 10.9], "r²SCAN+rVV10": [-1.18, 0.0, 11.3, 11.3, 11.3], "optB88-vdW": [-0.88, 0.07, 10.6, 10.7, 10.8], "RPBE": [-0.77, 0.16, 9.6, 9.9, 10.1], "bonds_at_the_saddle": "H–H 0.76 Å", "log10_prefactor": 11.3}, {"step": "CH* + H* → CH2*", "times": "3", "rev-vdW-DF2": [0.74, 0.82, 3.5, 5.1, 6.3], "r²SCAN+rVV10": [0.85, 0.91, 2.5, 4.3, 5.6], "optB88-vdW": [0.67, 0.78, 3.9, 5.5, 6.5], "RPBE": [0.67, 0.77, 4.0, 5.5, 6.6], "bonds_at_the_saddle": "C–H 1.13 Å", "log10_prefactor": 12.3}, {"step": "CH2* + H* → CH3*", "times": "3", "rev-vdW-DF2": [0.09, 0.4, 8.4, 9.2, 9.7], "r²SCAN+rVV10": [0.17, 0.41, 8.4, 9.1, 9.7], "optB88-vdW": [0.0, 0.43, 8.1, 8.9, 9.5], "RPBE": [-0.06, 0.39, 8.6, 9.3, 9.8], "bonds_at_the_saddle": "C–H 1.51 Å", "log10_prefactor": 12.7}, {"step": "CH3* + H* → CH4*", "times": "3", "rev-vdW-DF2": [0.13, 0.71, 5.5, 6.8, 7.7], "r²SCAN+rVV10": [0.25, 0.75, 5.1, 6.5, 7.4], "optB88-vdW": [0.08, 0.77, 4.9, 6.3, 7.3], "RPBE": [-0.22, 0.69, 5.7, 7.0, 7.9], "bonds_at_the_saddle": "C–H 1.51 Å", "log10_prefactor": 13.0}, {"step": "CH4* → CH4(g)", "times": "3", "rev-vdW-DF2": [0.14, 0.14, 11.4, 11.5, 11.5], "r²SCAN+rVV10": [0.19, 0.19, 10.9, 11.0, 11.1], "optB88-vdW": [0.18, 0.18, 11.0, 11.1, 11.2], "RPBE": [-0.09, 0.0, 13.0, 13.1, 13.1], "log10_prefactor": 12.7}]}]}, "competing_reactions": {"fastest_steps_of_each_reactant_and_ligand": {"Ir(C2H4)2(acac)*": [{"step": "Ir(C2H4)2(acac)* + H* → Ir(C2H4)2* + Hacac*", "note": "Its top isn't a converged saddle, but is held where a learned potential's was.", "rev-vdW-DF2": [-0.41, 0.37, 10.7, 11.3, 11.7], "r²SCAN+rVV10": [-0.48, 0.55, 8.8, 9.7, 10.4], "optB88-vdW": [-0.3, 0.38, 10.6, 11.2, 11.6], "RPBE": [-0.61, 0.12, 13.0, 13.1, 13.1], "log10_prefactor": 14.6}, {"step": "Ir(C2H4)2(acac)* → Ir(CH3C(O)CC(CH3)O)(C2H4)2* + H*", "rev-vdW-DF2": [-0.61, 0.67, 8.8, 9.7, 10.4], "r²SCAN+rVV10": [-0.7, 0.67, 8.8, 9.7, 10.4], "optB88-vdW": [-0.52, 0.78, 7.6, 8.8, 9.6], "RPBE": [-0.67, 0.61, 9.4, 10.3, 10.9], "bonds_at_the_saddle": "C–H 1.59 Å", "log10_prefactor": 15.6}, {"step": "Ir(C2H4)2(acac)* → Ir(C2H4)2* + acac*", "values": "as above"}, {"step": "Ir(C2H4)2(acac)* → Ir(C2H4)2(acac)(g)", "rev-vdW-DF2": [2.49, 2.49, -6.1, -1.5, 1.6], "r²SCAN+rVV10": [3.06, 3.06, -12.2, -6.6, -2.6], "optB88-vdW": [2.48, 2.48, -6.0, -1.5, 1.7], "RPBE": [-0.33, 0.0, 13.0, 13.1, 13.1], "log10_prefactor": 20.3}], "H2*": [{"step": "H2* → H2(g)", "values": "as above"}, {"step": "H2* → 2 H*", "values": "as above"}], "C2H4*": [{"step": "C2H4* → CH2CH* + H*", "rev-vdW-DF2": [-0.17, 0.28, 10.9, 11.2, 11.4], "r²SCAN+rVV10": [-0.25, 0.2, 11.7, 11.8, 12.0], "optB88-vdW": [-0.08, 0.4, 9.6, 10.1, 10.5], "RPBE": [-0.06, 0.39, 9.7, 10.2, 10.6], "bonds_at_the_saddle": "C–H 1.48 Å", "log10_prefactor": 13.6}, {"step": "C2H4* → C2H4(g)", "values": "as above"}, {"step": "C2H4* → 2 CH2*", "rev-vdW-DF2": [0.34, 1.45, -1.7, 0.9, 2.8], "r²SCAN+rVV10": [0.27, 1.45, -1.7, 0.9, 2.8], "optB88-vdW": [0.41, 1.52, -2.4, 0.4, 2.3], "RPBE": [0.42, 1.54, -2.6, 0.2, 2.1], "bonds_at_the_saddle": "C–C 2.07 Å", "log10_prefactor": 13.7}], "acac*": [{"step": "acac* → CH3C(O)CC(CH3)O* + H*", "rev-vdW-DF2": [-0.39, 0.5, 9.4, 10.2, 10.7], "r²SCAN+rVV10": [-0.48, 0.52, 9.2, 10.0, 10.5], "optB88-vdW": [-0.36, 0.51, 9.2, 10.0, 10.6], "RPBE": [-0.46, 0.32, 11.2, 11.7, 12.0], "bonds_at_the_saddle": "C–H 1.48 Å", "log10_prefactor": 14.5}, {"step": "acac* → CH3C(CH)O* + CH3CO*", "values": "as above"}]}, "the_precursor_alone": {"about": "One dose and purge of the precursor on the clean face at 400 °C, in rev-vdW-DF2's simulation.", "gases_given_off_less_taken_up_per_nm2": {"H2(g)": 7.9, "CO(g)": 3.4, "Ir(C2H4)2(acac)(g)": -1.8, "C2H4(g)": 1.7, "C2H2(g)": 1.2, "Hacac(g)": 0.11, "CH2CO(g)": 0.0063}, "left_on_each_nm2": {"C*": 3.2, "CH*": 1.2, "C2*": 0.9, "CHC*": 0.27}, "one_of_its_routes": "Ir(C2H4)2(acac)(g) → Ir(s) + 2 C2H4(g) + 2 CO(g) + 5/2 H2(g) + 2 CH* + C*", "steps": [{"step": "Ir(C2H4)2(acac)(g) → Ir(C2H4)2(acac)*", "values": "as above"}, {"step": "Ir(C2H4)2(acac)* → Ir(CH3C(O)CC(CH3)O)(C2H4)2* + H*", "values": "as above"}, {"step": "Ir(CH3C(O)CC(CH3)O)(C2H4)2* → Ir(C2H4)2* + CH3C(O)CC(CH3)O*", "note": "Its lowest proposed path had no saddle. Any further barrier is the height of a pose on that path over the lowest one.", "rev-vdW-DF2": [-0.29, 0.11, 11.4, 11.6, 11.8], "r²SCAN+rVV10": [-0.39, 0.14, 11.2, 11.4, 11.6], "optB88-vdW": [-0.26, 0.06, 11.9, 12.0, 12.1], "RPBE": [-0.54, 0.1, 11.6, 11.7, 11.9], "log10_prefactor": 12.6}, {"step": "CH3C(O)CC(CH3)O* → CH3C(C)O* + CH3CO*", "rev-vdW-DF2": [-0.19, 0.73, 5.0, 6.3, 7.1], "r²SCAN+rVV10": [-0.17, 0.74, 4.9, 6.2, 7.1], "optB88-vdW": [-0.17, 0.83, 4.0, 5.4, 6.4], "RPBE": [-0.48, 0.88, 3.5, 5.0, 6.0], "bonds_at_the_saddle": "C–C 1.90 Å", "log10_prefactor": 12.7}, {"step": "Ir(C2H4)2* → Ir(C2H4)* + C2H4*", "values": "as above"}, {"step": "CH3C(C)O* → CH3CO* + C*", "rev-vdW-DF2": [-0.16, 0.63, 5.1, 6.3, 7.0], "r²SCAN+rVV10": [-0.36, 0.52, 6.3, 7.2, 7.8], "optB88-vdW": [-0.11, 0.71, 4.3, 5.6, 6.5], "RPBE": [0.12, 0.95, 1.7, 3.4, 4.6], "bonds_at_the_saddle": "C–C 1.96 Å", "log10_prefactor": 11.8}, {"step": "Ir(C2H4)* → Ir* + C2H4*", "values": "as above"}, {"step": "CH3CO* → CH2CO* + H*", "times": "2", "values": "as above"}, {"step": "CH2CO* → CHCO* + H*", "times": "2", "values": "as above"}, {"step": "CHCO* → CO* + CH*", "times": "2", "values": "as above"}, {"step": "C2H4* → C2H4(g)", "times": "2", "values": "as above"}, {"step": "CO* → CO(g)", "times": "2", "values": "as above"}, {"step": "2 H* → H2*", "times": "5/2", "values": "as above"}, {"step": "H2* → H2(g)", "times": "5/2", "values": "as above"}, {"step": "Ir* → Ir(s)", "values": "as above"}]}, "by_thermodynamics": {"about": "Each reactant's most favourable overall reaction by itself or with the film, whatever its rate, among the calculated solids and this network's gases, by rev-vdW-DF2's free energy at 300 °C.", "Ir(C2H4)2(acac)": {"reaction": "Ir(C2H4)2(acac)(g) → Ir(s) + 17/4 C(s) + CO2(g) + 15/4 CH4(g)", "electronic energy, and free energy at 200, 300 and 400 °C with each gas at 1 bar, in eV": {"rev-vdW-DF2": [-4.35, -6.82, -7.28, -7.73], "r²SCAN+rVV10": [-4.37, -6.84, -7.31, -7.76], "optB88-vdW": [-4.28, -6.75, -7.21, -7.66], "RPBE": [-4.21, -6.68, -7.14, -7.59]}, "agreement": "The functionals agree on the sign at 300 °C, where they differ by up to 0.17 eV, or 2% of its mean size."}, "H2": "none"}, "decomposition_in_the_gas": {"method": "Single points in Gaussian bases in our DFT code, on PBE0-D3(BJ) structures, for the single steps that a search with the learned potential OrbMol-v2 found likeliest. Saddles have transition-state theory's rates, and bonds that break without one a ceiling, from rejoining at every collision. The rates are for 10 Pa of the vapour in 100 Pa of N2, and are forward ones alone, so less is lost where the products rejoin. Surfaces, chains and routes of several steps aren't counted, and can be far faster. Against 5 measured rates of silanes' and aluminium alkyls' eliminations at high pressure, the rates were off by a mean factor of 18.1 in ωB97M-V, 19.8 in PBE0-D3(BJ) and 86.0 in r²SCAN-D4. As free-energy barriers, in ωB97M-V, 8 differences between them of over 0.2 eV (0.68 on average) were 29% off, and 100% had the right sign. So ωB97M-V missed our pass mark (tenfold, with differences under 50% off and 85% right in sign). No transition metal's rate was checked, nor the slowing at low pressure. These rates aren't in the simulation.", "Ir(C2H4)2(acac)": {"no_result": "It isn't given here."}, "H2": {"fastest_at_400_°C": "H2 → 2 H", "log10 of a ceiling on the calculated channels' forward rate per second at 200, 300 and 400 °C": {"ωB97M-V": [-39.8, -31.6, -25.8], "PBE0-D3(BJ)": [-38.0, -30.1, -24.5], "r²SCAN-D4": [-39.4, -31.3, -25.6], "ωB97M(2)": [-39.8, -31.6, -25.8], "CCSD(T)": [-40.2, -31.9, -26.1]}}}}, "simulated_growth": {"about": "Simulated every 25 °C. Growth is the metal's atoms a nm² in the last cycle, and counts from 0.15. It's unlimited, as in chemical vapour deposition, if it's over 30 or if a dose of the precursor by itself still deposits over a quarter as much after 200 to 1,900 s of it, on the shared steps, which lack any traps or routes that this cycle's add. That deposit may then still be changing, by tenfold or more. What one reactant deposits otherwise is named at about that share, and etching is a net loss of the metal. Such rates assume an endless supply of gas. Self-limited growth needn't be saturated, since the cycle may clear the residues that stop a reactant by itself. A window is where growth is self-limited, the metal's share of the deposit is within 9 at.% of the film's, the precursor doesn't go on depositing with its residues, and no foreign solid is named. One is named only if it's favoured at the end of every dose (in unlimited growth, of the precursor's), among the elements and the incomplete set of compounds, nearly all binary, that were calculated. The face also has to hold over one atom a nm² of each of its foreign elements, even if only in whole ligands, so a solid may be favoured within a window too. Of several, the one that gains most for each of its atoms is named, though another may be more stable. Wherever growth passed those tests as self-limited, up to five cycles were also run with the precursor's dose 100 times as long, and likewise with that of any co-reactant with Al or Zn. The precursor's part of a deposit is its metal, and that co-reactant's is all the rest. Unless that part was then under 4.5 atoms a nm², or under 7.5 times the usual growth, whole runs followed with the dose 10 and 100 times as long, and one that swings gives its mean. A rise from one length to the next is steep if each usual dose's length adds over 0.15 atoms a nm², and over a quarter of the usual growth. Growth doesn't count as self-limited where that part passes 45 atoms a nm² (80 for the precursor on a metal, with a co-reactant of Si or B, or with one of Al or Zn where the precursor alone deposits under 0.15) with or after a steep rise, even if it then levels off. Where the hundredfold dose gave under 45, but over 13.5 and over 22.5 times the usual growth, a dose 1,000 times as long was run too, which counts only if its own rise is steep. All those runs start from the clean face, which a longer dose can poison sooner, so a rise can be missed. The amounts are given up to 400 °C, and not for the further runs. All four functionals put every checked deposition from a halide, a carbonyl or RuO4 too far uphill, by about half of its enthalpy's mean size, so a lack of growth, or etching, may be false even where they agree.", "doubt": "The precursor's carbon has no sink in the model's main runs, so any that stays shuts the face, and limits the growth by assumption. A lack of deposition by the precursor alone, or a window's upper end, is therefore no sign that it's stable. In the other limit, if its carbon can also become graphite with no barrier, which may be too easy, the precursor alone first goes on depositing at 150 °C in rev-vdW-DF2. Only bare C atoms and chains become graphite, so any other fragments can jam the face, and delay that by over 100 K.", "rev-vdW-DF2": {"outcomes": {"50 °C": "no growth of Ir", "75 to 100 °C": "no growth of Ir, with solid C favoured", "125 °C": "no growth of Ir", "150 to 375 °C": "self-limited growth, with solid C favoured", "400 to 650 °C": "unlimited growth, with solid C favoured"}, "°C": [100, 150, 200, 250, 300, 350, 400], "Ir in a cycle": [0.024, 0.26, 1.4, 1.6, 1.4, 1.4, 1.5], "Ir from the precursor alone, with no sink for its carbon": [0.024, 0, 0, 0, 0.037, 0.18, 0.4], "Ir from the precursor alone, if its residues can form solids, and its carbon graphite, with no barrier": [0.028, 0.17, 2.0, 25, 220, 1400, 6400], "atoms a nm² in a cycle with longer doses of Ir(C2H4)2(acac)": {"350 °C": {"times as long": [1, 10, 100], "Ir": [1.4, 2.4, 12]}, "375 °C": {"times as long": [1, 10, 100], "Ir": [1.4, 3.2, 21]}}, "still_changing_in_the_last_cycle": "100 °C", "earlier_cycles_that_did_grow_where_the_last_doesn't,_if_ten_or_more": {"100 °C": 11, "125 °C": 19}, "C left in broken ligands by its first dose": [9.4, 9.5, 10, 11, 9.8, 8.1, 6.7], "at_125_°C_where_the_cycles_give_no_growth": {"left_on_each_nm2": {"CO*": 8.1, "Ir(C2H4)*": 0.084}, "most_limiting_step": "CO* → CO(g), in the dose and purge of Ir(C2H4)2(acac). Its barrier on the bare face is 2.18 eV. Made ten times faster both ways, it raises the growth a few cycles later from 0.073 to 0.2, the most of 27 tried that pile up no residue. Over the last 20 of 200 more cycles the mean growth is 0.27 with that haste, and 0.073 without."}}, "r²SCAN+rVV10": {"outcomes": {"50 to 100 °C": "no growth of Ir, with solid C favoured", "125 to 150 °C": "no growth of Ir", "175 to 400 °C": "self-limited growth", "425 to 650 °C": "unlimited growth, with solid C favoured"}, "°C": [100, 150, 200, 250, 300, 350, 400], "Ir in a cycle": [0.015, 0.059, 0.7, 1.4, 1.5, 1.6, 1.8], "Ir from the precursor alone, with no sink for its carbon": [0.016, 0, 0, 0, 0.021, 0.11, 0.4], "Ir from the precursor alone, if its residues can form solids, and its carbon graphite, with no barrier": [0.017, 0.031, 0.45, 4.9, 44, 300, 1600], "atoms a nm² in a cycle with longer doses of Ir(C2H4)2(acac)": {"375 °C": {"times as long": [1, 10, 100], "Ir": [1.6, 3.0, 16]}, "400 °C": {"times as long": [1, 10, 100], "Ir": [1.8, 4.4, 30]}}, "still_changing_in_the_last_cycle": "100 °C", "earlier_cycles_that_did_grow_where_the_last_doesn't,_if_ten_or_more": {"125 °C": 11, "150 °C": 10}, "C left in broken ligands by its first dose": [11, 11, 11, 9.8, 10, 9.6, 8.7], "at_150_°C_where_the_cycles_give_no_growth": {"left_on_each_nm2": {"CO*": 9.2, "H*": 0.62}, "most_limiting_step": "CO* → CO(g), in the dose and purge of Ir(C2H4)2(acac). Its barrier on the bare face is 2.43 eV. Made ten times faster both ways, it raises the growth a few cycles later from 0.059 to 0.17, the most of 25 tried that pile up no residue. Over the last 20 of 200 more cycles the mean growth is 0.18 with that haste, and 0.059 without."}}, "optB88-vdW": {"outcomes": {"50 to 125 °C": "no growth of Ir, with solid C favoured", "150 to 325 °C": "self-limited growth, with solid C favoured", "350 to 650 °C": "unlimited growth, with solid C favoured"}, "°C": [100, 150, 200, 250, 300, 350, 400], "Ir in a cycle": [0.038, 0.36, 2.0, 2.8, 2.3, 2.2, 3.3], "Ir from the precursor alone, with no sink for its carbon": [0.018, 0, 0, 0.006, 0.094, 0.7, 2.2], "Ir from the precursor alone, if its residues can form solids, and its carbon graphite, with no barrier": [0.018, 0.24, 2.7, 32, 280, 1700, 7500], "still_changing_in_the_last_cycle": "100 °C", "earlier_cycles_that_did_grow_where_the_last_doesn't,_if_ten_or_more": {"125 °C": 30}, "C left in broken ligands by its first dose": [9.1, 9.1, 13, 14, 14, 10, 5.5], "at_125_°C_where_the_cycles_give_no_growth": {"left_on_each_nm2": {"CO*": 7.3, "Ir(C2H4)*": 0.32}, "most_limiting_step": "CO* → CO(g), in the dose and purge of Ir(C2H4)2(acac). Its barrier on the bare face is 2.13 eV. Made ten times faster both ways, it raises the growth a few cycles later from 0.12 to 0.25, the most of 26 tried that pile up no residue. Over the last 20 of 200 more cycles the mean growth is 0.34 with that haste, and 0.12 without."}}, "RPBE": {"outcomes": {"50 to 650 °C": "no growth of Ir"}, "°C": [100, 150, 200, 250, 300, 350, 400], "Ir in a cycle": [0, 0, 0, 0, 0, 0, 0], "Ir from the precursor alone, with no sink for its carbon": [0, 0, 0, 0, 0, 0, 0], "Ir from the precursor alone, if its residues can form solids, and its carbon graphite, with no barrier": [0, 0, 0, 0, 0, 0, 0], "C left in broken ligands by its first dose": [0, 0, 0, 0, 0, 0, 0], "at_400_°C_where_the_cycles_give_no_growth": {"left_on_each_nm2": {}, "most_limiting_step": "Ir(C2H4)2(acac)* → Ir(C2H4)2* + acac*, in the dose and purge of Ir(C2H4)2(acac). Its barrier on the bare face is 0.32 eV. Made ten times faster both ways, it raises the growth a few cycles later from 4.4e-07 to 2.7e-06, the most of 18 tried that pile up no residue. Over the last 20 of 200 more cycles the mean growth is 2.7e-06 with that haste, and 4.4e-07 without."}}, "rev-vdW-DF2, if every adsorbate crowds every other": {"50 to 125 °C": "no growth of Ir, with solid C favoured", "150 to 350 °C": "self-limited growth, with solid C favoured", "375 to 650 °C": "unlimited growth, with solid C favoured"}}, "one_simulated_cycle": {"about": "Cycle 4 of rev-vdW-DF2's simulation at 275 °C, on each nm². Only the largest amounts are given.", "doses": [{"dose": "Ir(C2H4)2(acac)", "gases_given_off_less_taken_up": {"H2(g)": 2.8, "CO(g)": 2.3, "C2H4(g)": 1.5, "Ir(C2H4)2(acac)(g)": -1.5, "Hacac(g)": 0.14, "C2H2(g)": 0.007}, "left_after_its_purge": {"CH*": 6.2, "CH3C(C)O*": 1.0, "CH2C*": 0.27, "CHC*": 0.15, "C*": 0.11}}, {"dose": "H2", "gases_given_off_less_taken_up": {"H2(g)": -6.6, "CH4(g)": 4.4, "C2H4(g)": 1.2, "CO(g)": 0.42}, "left_after_its_purge": {"C*": 1.8, "CH*": 0.76, "CO*": 0.62}}]}, "simulated_window_up_to_400_°C": {"rev-vdW-DF2": "none", "r²SCAN+rVV10": "175 to 400 °C", "optB88-vdW": "none", "RPBE": "none", "agreement": "The functionals disagree on whether there is one.", "rev-vdW-DF2, if every adsorbate crowds every other": "none", "what the precursor's own deposition leaves of each window if its carbon can also become graphite with no barrier": {"r²SCAN+rVV10": "175 °C"}, "self-limited growth, without the window's other conditions": {"rev-vdW-DF2": "150 to 375 °C", "r²SCAN+rVV10": "175 to 400 °C", "optB88-vdW": "150 to 325 °C", "RPBE": "none"}}}